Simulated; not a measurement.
{"formula": "Ca3Sn2O7", "space_group": "Cmc2_1", "property": "lattice thermal conductivity", "of": {"temperature_K": 300}, "method": {"name": "the phonons' Boltzmann equation with three-phonon, four-phonon and isotope scattering, and wave-like tunnelling between branches, on forces from r²SCAN", "program": "The DFT code, phono3py 4.13 and FourPhonon 1.3, with our own scripts for the force constants", "known_error": "In our test of r²SCAN near 300 K on 44 crystals that are bonded in three dimensions, it lay typically 13% above single crystals' measured values and 50% above polycrystals', and one in ten was off by a factor of 2."}, "notes": ["The crystal is taken as perfectly ordered, and any mixing of its elements on one kind of site, as in a solid solution, would usually lower the conductivity, and greatly if their masses differ widely.", "The conductivity is a mean over directions, for the perfect lattice as it is at 0 K, whether or not that survives to this temperature.", "The force constants were fitted to the forces in 70 randomly displaced supercells, with Born charges found by perturbation theory with r²SCAN.", "The strongest bonds set the cubic forces' share, which says little of a loosely held atom.", "The carriers' medians are weighted by the heat that each mode carries, and that of the free path needn't be the product of the other two. These medians follow whichever modes still carry the heat, so more scattering can raise them.", "Branches are counted from the lowest at each wavevector.", "The phonons' mesh has 294 wavevectors, and a listed mode's share of the heat is that of all its equivalent wavevectors together. The modes nearest Γ also stand for the longer waves that the mesh misses, so their shares, and those of the lowest frequencies, depend on the mesh.", "Tunnelling between branches is in the conductivity, and is left out of the shares of the heat and of the medians.", "The grains' walls are taken to scatter every phonon. The values by axis within one grain have the bulk crystal's tunnelling.", "An element's sites are numbered in the order in which the structure lists them.", "Wavevectors q are in the reciprocal axes of the conventional cell.", "The values leave out spin–orbit coupling.", "The remaining notes are on the crystal's structure and ground state.", "The gap in r²SCAN is typically 20 to 30% too narrow, by our tests."], "caution": "The crystal's structure or ground state is in some doubt; see the notes after the results.", "structure": {"cell": {"a": 19.661, "b": 5.561, "c": 5.72}, "sites": [["Ca", "4a", 0, 0.2362, 0], ["Ca", "8b", 0.1916, 0.2416, 0.1119], ["Sn", "8b", 0.1003, 0.2512, 0.555], ["O", "4a", 0, 0.3542, 0.5934], ["O", "8b", 0.0783, 0.0521, 0.255], ["O", "8b", 0.1212, 0.4483, 0.8524], ["O", "8b", 0.2003, 0.16, 0.5185]], "relaxed_in": "r²SCAN", "starting_structure": "a calculated one from the Materials Project"}, "values": {"conductivity_W_per_m_K": 4.8, "conductivity_by_axis_W_per_m_K": {"a": 4.1, "b": 4.9, "c": 5.3}, "isotopically_pure_conductivity_W_per_m_K": 4.8, "conductivity_in_100_nm_grains_W_per_m_K": 3.4, "conductivity_by_axis_within_one_100_nm_grain_W_per_m_K": {"a": 2.8, "b": 3.5, "c": 3.9}, "frequency_below_which_heat_is_carried_in_100_nm_grains_cm-1": {"50%": 81, "90%": 278}, "percent_of_heat_by_the_lowest_three_branches_in_100_nm_grains": 62, "lattice_thermal_diffusivity_mm2_per_s": 1.9, "isochoric_heat_capacity_MJ_per_m3_K": 2.53, "heat_carriers": {"median_free_path_nm": 42, "median_speed_km_per_s": 3.3, "median_lifetime_ps": 11, "percent_of_heat_capacity_that_carries_half_the_heat": 0.47}, "frequency_below_which_heat_is_carried_cm-1": {"50%": 68, "90%": 222}, "percent_of_heat_by_frequency_cm-1": {"0 to 50": 33, "50 to 100": 42, "100 to 150": 8, "150 to 200": 5, "200 to 250": 3, "250 to 300": 3, "300 to 350": 2, "over 350": 4}, "percent_of_heat_by_branch": {"1": 22, "2": 25, "3": 26, "4": 3, "5": 2, "6": 1, "7 to 72": 20}, "modes_that_carry_the_most_heat": [{"branch": 3, "at": "q = (1/3, 0, 1/7)", "equivalent_wavevectors": 4, "frequency_cm-1": 69, "speed_km_per_s": 6.3, "lifetime_ps": 16, "percent_of_heat": 4.3}, {"branch": 3, "at": "q = (0, 0, 1/7)", "equivalent_wavevectors": 2, "frequency_cm-1": 58, "speed_km_per_s": 6.7, "lifetime_ps": 21, "percent_of_heat": 4.2}, {"branch": 3, "at": "q = (1/3, 1/7, 0)", "equivalent_wavevectors": 4, "frequency_cm-1": 68, "speed_km_per_s": 6.2, "lifetime_ps": 11, "percent_of_heat": 3.2}, {"branch": 1, "at": "q = (0, 1/7, 0)", "equivalent_wavevectors": 2, "frequency_cm-1": 32, "speed_km_per_s": 3.7, "lifetime_ps": 46, "percent_of_heat": 3.0}, {"branch": 1, "at": "q = (1/3, 0, 0)", "equivalent_wavevectors": 2, "frequency_cm-1": 22, "speed_km_per_s": 3.8, "lifetime_ps": 77, "percent_of_heat": 2.9}, {"branch": 3, "at": "q = (1/3, 0, 0)", "equivalent_wavevectors": 2, "frequency_cm-1": 39, "speed_km_per_s": 6.8, "lifetime_ps": 24, "percent_of_heat": 2.9}, {"branch": 3, "at": "q = (0, 1/7, 0)", "equivalent_wavevectors": 2, "frequency_cm-1": 55, "speed_km_per_s": 6.1, "lifetime_ps": 16, "percent_of_heat": 2.8}, {"branch": 3, "at": "q = (1/3, 1/7, 1/7)", "equivalent_wavevectors": 8, "frequency_cm-1": 89, "speed_km_per_s": 5.8, "lifetime_ps": 6.5, "percent_of_heat": 2.8}], "heat_capacity_weighted_anharmonic_linewidth_percent_of_frequency": 2.0, "cubic_forces_at_classical_thermal_displacements_percent_of_harmonic": 15, "four_phonon_percent_of_heat_carrying_phonons_scattering": 9, "tunnelling_percent_of_conductivity": 13}, "ground_state": {"method": "r²SCAN", "program": "dft", "energy_above_hull_meV_per_atom": 25, "magnetic_order": "none"}, "notes_on_the_results": {"notes": ["The conductivity would be 9% higher without four-phonon scattering, and unchanged in the relaxation-time approximation.", "Our own correction for the longest sound waves, which phono3py's mesh samples poorly, gives 15% of the conductivity.", "Tunnelling isn't calculated again for the mean values without four-phonon scattering, with one isotope of each element and in grains, but is held at 0.64 W/(m K).", "By the fitted force constants, the lowest optical mode at Γ is 95 cm⁻¹, moving the atoms mostly along b, with 62% of its kinetic energy on Sn, 25% on O (13% on O3) and 13% on Ca; and the lowest mode of the waves that double the cell, at the zone-boundary point q = (1, 0, 0), is 55 cm⁻¹, moving the atoms mostly along c, with 58% of its kinetic energy on Sn, 23% on O and 19% on Ca (12% on Ca1).", "A separate calculation of its harmonic spectrum, by frozen waves, found no imaginary mode at its own wavevectors.", "The remaining notes are on the crystal's structure and ground state.", "Learned potentials relaxed some other structures of this formula and put them higher, and DFT didn't calculate them, so one may still be lower."]}, "run_times": {"this_property": ["Drawing of randomly displaced supercells: 2 s on 4 vCPUs (Intel Xeon).", "r²SCAN single point, 60 runs: from 10 s (96 atoms, 2 k-points) to 45 s (120 atoms, 6 k-points) on 16 vCPUs (AMD EPYC), summing to 20 min.", "r²SCAN single point, 14 runs: from 15 s (72 atoms, 2 k-points) to 28 s (120 atoms, 1 k-point) on 4 vCPUs (AMD EPYC), summing to 5.3 min.", "r²SCAN DFPT permittivity and Born charges with their ground state (24 atoms, 36 k-points, further k-points of its own for the field's response): 44 s on 16 vCPUs (AMD EPYC).", "phono3py and FourPhonon, phonon Boltzmann transport with three-phonon scattering and randomly sampled four-phonon processes, after a fit of force constants to given forces (24 atoms, 294 three-phonon q-points): 7.7 min on 16 vCPUs (AMD EPYC).", "Together these used 7.9 vCPU-hours."]}}